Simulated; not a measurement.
{"formula": "Si3H", "space_group": "R-3m", "property": "electric field gradients and quadrupole couplings", "method": {"name": "r²SCAN+rVV10", "program": "dft", "known_error": "In our tests on 74 crystals, 83 quadrupole couplings of various elements lay typically 10% from the measured ones, and within 25% four times in five, though small ones can be far off."}, "notes": ["The gradients are for atoms at rest. Vzz is the tensor's principal value of largest size. A coupling is the size of eQVzz/h, for the isotope's tabulated quadrupole moment Q (Stone, IAEA, INDC(NDS)-0833, 2021). A site's number counts its element's sites in the structure's order.", "Our tests had no ²H."], "caution": "The crystal's structure or ground state is in some doubt; see the notes after the results.", "values": {"sites": {"Si1": {"Vzz_1e21_V_per_m2": 0.36, "asymmetry": 0.0}, "Si2": {"Vzz_1e21_V_per_m2": 0.176, "asymmetry": 0.0}, "Si3": {"Vzz_1e21_V_per_m2": -1.21, "asymmetry": 0.0}, "H": {"Vzz_1e21_V_per_m2": 1.38, "asymmetry": 0.0, "Vzz_axis": "along c (towards a neighbouring Si)", "isotope": "2H", "quadrupole_coupling_size_MHz": 0.095, "highest_NQR_line_MHz": 0.071}}}, "structure": {"cell": {"a": 3.84, "c": 33.631}, "sites": [["Si", "6c", 0, 0, 0.0844], ["Si", "6c", 0, 0, 0.1548], ["Si", "6c", 0, 0, 0.2716], ["H", "6c", 0, 0, 0.3159]], "relaxed_in": "r²SCAN+rVV10", "starting_structure": "a calculated one from the Materials Project"}, "ground_state": {"method": "r²SCAN+rVV10", "program": "dft", "energy_above_hull_meV_per_atom": 37, "magnetic_order": "none"}, "notes_on_the_results": {"notes": ["The remaining notes are on the crystal's structure and ground state.", "At its size, the gap in r²SCAN+rVV10 is typically 20 to 40% too narrow, by our tests, and can be under half the real one."]}, "run_times": {"this_property": ["r²SCAN+rVV10 single point with electric field gradients (8 atoms, 338 k-points): 9 s on 4 vCPUs (Intel Xeon)."]}}